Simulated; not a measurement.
{"material": "amorphous Hf₂Si₂O₅N₂", "defect": "Br in place of O", "method": "These results are calculated by density functional theory, in the hybrid HSE06 unless a key names another functional. The film is modelled by 6 periodic cells, with no surface, which were chosen from 12 for a low energy, a wide gap and few dangling bonds. First the learned potential PET-MAD-S 1.6 quenched them from the melt at about 70 K/ps, with springs to keep hot anions from pairing. r²SCAN then aged each by keeping whichever of over 100 local disturbances lowered it, and r²SCAN+rVV10 relaxed it to zero stress. Plain r²SCAN then relaxed its atoms once more. Each site is a random O atom of a cell. The film only relaxes about the defect, and isn't melted or annealed with it, so an impurity that was there during growth may be bonded otherwise. Our plane-wave PAW DFT code relaxed each charge at fixed volume and spin, first in r²SCAN (500 eV) from distorted starts and from the neighbouring charges' structures, and then in HSE06 (450 eV) from the best of those, at Γ. Spin–orbit coupling and zero-point motion are left out. Charged cells have Kumagai and Oba's correction, and vertical levels that of Gake et al., both in our own code, with the film's dielectric constants from perturbation theory in r²SCAN, at Γ in one to three of its cells.", "known_error": "In our tests, mostly on vacancies, H and main-group guests in oxides and nitrides, a site's thermodynamic level in HSE06 moved by 0.05 eV in VASP at the same structures (root mean square), by 0.2 in a cell four times as large, and by 0.2 with 60% more starts, which moved a mean of six sites by 0.1. Most hardly moved, and a few by 1 eV or more. Those starts moved HSE06's vertical levels by 0.4 eV, and formation energies in both HSE06 and r²SCAN by 0.2, apart from two sites in Si₃N₄. Where we compared them, HSE06's gaps of such cells lay from about 1.5 eV under measured ones (SiO₂ and AlN) to about 1 over (Nb₂O₅), so whether a level near an edge is in a real film's gap isn't settled.", "check_against_measurements": "We found no measured level of an identified defect in an amorphous nitride. In HSE06, eleven vertical levels in amorphous oxides were 0.9 eV from measured absorption, photoemission and detrapping energies (root mean square), which misses our bar of 0.6, though an absorption also has the attraction that these leave out. The error in a change was 1.2 eV, against 2.1 for predicting none. HSE06's thermodynamic levels in two silicate glasses failed against redox potentials in melts: under 80% of pairs were in order, and changes were worse than predicting none. A melt compensates each charge and these cells don't, and the errors follow the defect's charge, by about 1 eV for each unit.", "definitions": "A level is the Fermi level at which two relaxed charges are equal in energy, whatever barrier lies between them. A vertical level keeps the atoms of its first charge, and has no attraction between electron and hole. Each method's edges are its own highest filled and lowest empty levels of the same cell with nothing added. They can be tail states, and they and the film's own traps can lie on the miscoordinated atoms that a fast quench leaves. U is the level at which a charge gains an electron less that at which it loses one. It is given only at sites where every carrier is on or beside the defect, so its mean needn't be the difference of the mean levels. A carrier counts as spread if under about half of it lies in a sphere of 15 atoms' volume. So small a cell can't hold a shallow, hydrogen-like state. A state with no unpaired electron is spin-restricted. Each method has its own state of each charge, which is the lowest that it found, except that one with a spread carrier has to be 0.7 eV lower to count, and one with a carrier trapped elsewhere 0.5 eV. Charges that weren't tried can be lower, as the film itself can trap further carriers. A bond is any contact within 0.45 Å of the covalent radii's sum that no third atom bridges at over 80°. Formation energies have the Fermi level at the method's own valence edge, and exchange atoms with solid Br₂ and O₂ molecules. They leave out what the glass itself gained, where undoing the defect shows a gain. An atom's spin or share is that in its Voronoi cell.", "charges_tried": ["+1", "0", "−1"], "site": "2 of 6", "place_angstrom": [10.32, 10.22, 5.98], "bonds_of_the_O_that_was_there_in_r2scan": "Si at 1.65, Hf at 2.16, Hf at 2.24 Å", "the_host_cells_atoms_by_number_of_bonds_in_r2scan": {"Hf": {"5": 5, "6": 8, "7": 7}, "N": {"3": 13, "4": 7}, "O": {"2": 19, "3": 27, "4": 4}, "Si": {"4": 20}}, "structure_before_relaxing_made_from_the_r2scan_host": {"lattice_angstrom": [[11.455, 0.449, -0.121], [0.453, 11.034, -0.232], [-0.119, -0.224, 11.105]], "positions_angstrom": {"Hf1": [3.42, 9.98, 8.93], "Hf2": [8.61, 2.33, 2.65], "Hf3": [7.91, 3.06, 6.14], "Hf4": [0.25, 1.92, 4.17], "Hf5": [-0.2, 7.0, 1.95], "Hf6": [10.84, 3.93, 0.81], "Hf7": [9.55, 0.52, 7.88], "Hf8": [0.76, 9.98, 2.59], "Hf9": [3.11, 8.39, 0.63], "Hf10": [9.37, 10.28, 3.95], "Hf11": [5.69, 11.09, 10.83], "Hf12": [2.98, 0.39, 5.94], "Hf13": [1.41, 6.32, 4.52], "Hf14": [5.5, 1.24, 3.21], "Hf15": [6.29, 0.53, 7.94], "Hf16": [3.27, 5.1, 10.76], "Hf17": [2.29, 0.94, 0.86], "Hf18": [9.76, 4.88, 4.41], "Hf19": [0.36, 7.86, 10.0], "Hf20": [6.05, 4.34, 3.21], "N21": [8.46, 10.96, 8.68], "N22": [3.08, 7.4, 5.21], "N23": [2.16, 9.98, 4.39], "N24": [2.19, 0.65, 9.81], "N25": [6.29, 5.25, 1.44], "N26": [8.78, 5.88, 8.66], "N27": [7.44, 10.06, -0.13], "N28": [10.71, 1.06, 9.57], "N29": [4.09, 0.1, 4.29], "N30": [2.78, 10.25, 1.85], "N31": [2.93, 9.82, 6.92], "N32": [2.13, 4.4, 4.07], "N33": [8.01, 3.86, 4.06], "N34": [10.63, 3.36, 5.56], "N35": [4.58, 7.02, 0.16], "N36": [9.26, 3.08, 7.87], "N37": [-0.98, 0.41, 3.71], "N38": [7.49, 3.8, 10.07], "N39": [7.73, 6.61, -0.03], "N40": [6.3, 3.1, 7.65], "O41": [0.54, 2.04, 8.01], "O42": [11.2, 4.92, 7.79], "O43": [0.82, 2.33, 11.0], "O44": [6.53, 8.11, 1.75], "O45": [3.91, 3.89, 6.26], "O46": [6.66, 2.59, 2.12], "O47": [4.42, 1.39, 6.95], "O48": [11.1, 9.52, 8.19], "O49": [9.49, 1.88, 0.83], "O50": [5.96, 2.63, 5.14], "O51": [1.79, 2.24, 2.57], "O52": [4.78, 4.09, 9.86], "O53": [4.21, 9.72, 10.9], "O54": [8.69, 5.34, 6.08], "O55": [2.98, 4.32, 1.33], "O56": [10.85, 6.48, 3.82], "O57": [11.58, 5.56, 1.39], "O58": [7.63, 0.85, 3.7], "O59": [8.05, 1.13, 6.52], "O60": [10.55, 3.53, 2.95], "O61": [0.82, 8.05, 5.99], "O62": [8.17, 8.98, 4.8], "O63": [8.71, 8.35, 9.28], "O64": [10.08, 4.25, 10.18], "O65": [1.64, 4.99, 6.46], "O66": [6.53, 10.06, 6.5], "O67": [4.14, 8.42, 3.0], "O68": [2.09, 8.86, 9.95], "O69": [10.26, 7.17, 10.86], "O70": [8.84, 4.33, 1.4], "O71": [5.84, 1.65, 9.82], "O72": [10.96, 9.1, 3.27], "O73": [1.96, 2.2, 5.59], "O74": [1.64, 7.04, 2.75], "O75": [5.02, 5.92, 3.86], "O76": [0.81, 6.73, 8.41], "O77": [0.7, 11.24, 0.86], "O78": [10.0, 7.54, 6.67], "O79": [10.16, 10.33, -0.39], "O80": [4.31, 3.11, 3.25], "O81": [2.22, 4.58, 9.08], "O82": [7.4, 7.52, 6.89], "O83": [6.23, 10.66, 1.88], "O84": [4.2, 1.37, 1.28], "O85": [5.68, 8.14, 5.05], "O86": [5.38, 10.52, 8.83], "O87": [8.74, 9.53, 2.18], "O88": [1.95, 6.81, -0.15], "O89": [0.68, 8.61, 1.0], "Si90": [4.51, 7.39, 4.28], "Si91": [2.3, 8.82, 5.71], "Si92": [6.16, 6.86, 0.78], "Si93": [6.97, 8.68, 5.82], "Si94": [10.39, 0.79, 0.0], "Si95": [8.6, 9.83, 9.92], "Si96": [8.82, 6.91, 10.03], "Si97": [7.32, 9.5, 1.47], "Si98": [8.88, 4.2, 9.13], "Si99": [0.72, 1.46, 9.56], "Si100": [10.81, 3.46, 7.26], "Si101": [5.08, 2.83, 6.51], "Si102": [8.71, 6.62, 7.13], "Si103": [3.57, 9.97, 3.29], "Si104": [2.44, 3.81, 5.62], "Si105": [7.65, 4.93, 0.45], "Si106": [1.17, 5.21, 8.08], "Si107": [10.91, 8.87, 6.72], "Si108": [6.04, 3.24, 9.4], "Si109": [2.82, 3.57, 2.73], "Br110": [10.32, 10.22, 5.98]}}, "gap_in_hse06_ev": 4.17, "gap_in_r2scan_ev": 3.25, "levels": [{"charges": "+1/0", "above_valence_edge_in_hse06_ev": 3.04, "below_conduction_edge_in_hse06_ev": 1.13, "above_valence_edge_in_r2scan_ev": 2.39, "notes_on_hse06": ["Here the spin changes on the atoms beside the Br, and hardly on the Br itself."]}, {"charges": "0/−1", "above_valence_edge_in_hse06_ev": 3.48, "below_conduction_edge_in_hse06_ev": 0.7, "above_valence_edge_in_r2scan_ev": 2.89, "notes_on_hse06": ["Here the spin changes on the atoms beside the Br, and hardly on the Br itself."]}], "vertical_levels": [{"from_charge": "0", "to_charge": "+1", "above_valence_edge_in_hse06_ev": 1.91, "below_conduction_edge_in_hse06_ev": 2.27}, {"from_charge": "0", "to_charge": "−1", "above_valence_edge_in_hse06_ev": 4.29, "below_conduction_edge_in_hse06_ev": -0.11, "notes_on_hse06": ["Here it lies within the conduction band."]}, {"from_charge": "−1", "to_charge": "0", "above_valence_edge_in_hse06_ev": 2.62, "below_conduction_edge_in_hse06_ev": 1.56}], "u_by_charge_in_hse06_ev": {"0": 0.43}, "states_in_hse06": [{"charge": "+1", "unpaired_electrons": 0, "lowest_of_the_charges_tried_at_fermi_levels": "below 3.04 eV", "formation_energy_in_r2scan_ev": 2.03, "correction_included_in_hse06_ev": 0.24, "bonds_of_the_added_Br": "Hf at 2.54, Hf at 3.08, Hf at 3.10 Å", "unpaired_electrons_tried_in_either_method": [0], "starts": {"HSE06": 1, "r²SCAN": 7}, "largest_force_ev_per_angstrom": 0.043, "relaxed_positions_of_atoms_that_moved_over_0.15_angstrom": {"Hf7": [9.4, 0.92, 8.06], "Hf10": [9.37, 10.32, 3.79], "Hf19": [0.36, 7.88, 10.15], "N37": [-1.02, 0.43, 3.51], "O41": [0.56, 2.18, 8.09], "O48": [11.11, 9.27, 8.26], "O59": [7.92, 1.22, 6.58], "O62": [8.41, 9.21, 5.09], "O78": [10.1, 7.34, 6.66], "O85": [5.94, 8.13, 4.88], "O87": [8.64, 9.42, 2.22], "Si107": [11.37, 8.15, 7.17], "Br110": [11.4, 11.23, 5.94]}}, {"charge": "0", "unpaired_electrons": 1, "carriers": "on or beside the defect", "lowest_of_the_charges_tried_at_fermi_levels": "above 3.04 eV and below 3.48 eV", "formation_energy_in_r2scan_ev": 4.41, "bonds_of_the_added_Br": "Hf at 2.58, Hf at 2.99, Hf at 3.21, Hf at 3.25 Å", "atoms_with_most_spin": [{"atom": "Hf4", "spin": 0.34, "from_the_added_atom_angstrom": 3.0, "bonds": "O at 2.01, N at 2.09, N at 2.13, O at 2.25, O at 2.31, Br at 2.99 Å"}, {"atom": "Hf8", "spin": 0.16, "from_the_added_atom_angstrom": 3.5, "bonds": "O at 2.01, O at 2.17, O at 2.17, N at 2.18, N at 2.18, N at 2.25 Å"}, {"atom": "Hf12", "spin": 0.13, "from_the_added_atom_angstrom": 3.2, "bonds": "N at 2.01, O at 2.10, O at 2.12, N at 2.12, N at 2.27, Br at 3.21 Å"}], "unpaired_electrons_tried_in_either_method": [1], "starts": {"HSE06": 1, "r²SCAN": 10}, "largest_force_ev_per_angstrom": 0.038, "relaxed_positions_of_atoms_that_moved_over_0.15_angstrom": {"Hf7": [9.45, 0.89, 8.04], "Hf10": [9.36, 10.33, 3.78], "Hf12": [2.8, 0.35, 5.81], "Hf19": [0.34, 7.93, 10.18], "N22": [3.28, 7.27, 5.26], "N23": [2.29, 9.71, 4.38], "N37": [-1.15, 0.45, 3.54], "O41": [0.57, 2.2, 8.12], "O48": [11.1, 9.31, 8.24], "O61": [0.95, 7.92, 6.03], "O62": [8.46, 9.18, 5.09], "O75": [5.17, 5.88, 3.88], "O78": [10.11, 7.34, 6.67], "O85": [5.97, 8.13, 4.89], "O87": [8.67, 9.39, 2.21], "Si90": [4.69, 7.36, 4.29], "Si91": [2.49, 8.68, 5.75], "Si93": [7.11, 8.73, 5.85], "Si107": [11.38, 8.15, 7.18], "Br110": [11.58, 11.3, 5.95]}}, {"charge": "−1", "unpaired_electrons": 0, "carriers": "on or beside the defect", "lowest_of_the_charges_tried_at_fermi_levels": "above 3.48 eV", "formation_energy_in_r2scan_ev": 7.3, "correction_included_in_hse06_ev": 0.0, "bonds_of_the_added_Br": "Hf at 2.58, Hf at 3.04, Hf at 3.15, Hf at 3.22 Å", "other_minima": [{"uncorrected_energy_over_this_in_hse06_ev": 0.49, "unpaired_electrons": 2, "carriers": "some trapped elsewhere in the film"}], "unpaired_electrons_tried_in_either_method": [0, 2], "starts": {"HSE06": 2, "r²SCAN": 15}, "largest_force_ev_per_angstrom": 0.035, "relaxed_positions_of_atoms_that_moved_over_0.15_angstrom": {"Hf7": [9.44, 0.89, 8.05], "Hf8": [0.89, 10.11, 2.81], "Hf10": [9.37, 10.35, 3.78], "Hf12": [2.69, 0.33, 5.71], "Hf19": [0.34, 7.92, 10.19], "N22": [3.32, 7.22, 5.3], "N23": [2.34, 9.6, 4.37], "N37": [-1.2, 0.48, 3.55], "O41": [0.56, 2.18, 8.13], "O47": [4.33, 1.31, 6.83], "O48": [11.09, 9.29, 8.24], "O61": [0.98, 7.9, 6.05], "O62": [8.47, 9.18, 5.09], "O67": [4.29, 8.3, 3.01], "O75": [5.2, 5.85, 3.91], "O78": [10.12, 7.32, 6.66], "O85": [5.99, 8.11, 4.9], "Si90": [4.71, 7.32, 4.31], "Si91": [2.54, 8.64, 5.78], "Si93": [7.13, 8.72, 5.84], "Si103": [3.68, 9.82, 3.26], "Si107": [11.39, 8.14, 7.18], "Br110": [11.56, 11.27, 5.95]}}]}